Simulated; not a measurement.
{"formula": "Sr2InBi5", "space_group": "I4/mmm", "property": "orbital make-up of the electronic states", "method": {"name": "r²SCAN+rVV10, with Löwdin's projections of the states", "program": "our DFT code", "known_error": "In our tests on 61 crystals, our DFT code and VASP agreed within 0.05 eV on a centre and 1 point on a share nine times in ten, but another choice of orbitals often changes a share by 10 to 60% of itself, and typically moves a centre by 0.1 eV, or by 0.3 for an early metal's d and 0.7 for a metal's p."}, "notes": ["Our DFT code projects the states on free atoms' orbitals, made orthogonal by Löwdin's method, and our own script averages over energy, so counts and shares are approximate.", "A shell's centre is the mean energy of the middle 80% of its filled states, over all its element's atoms, and its marks are the means around their 10% and 90% points. Its count includes its share of the bonds, so a formally empty shell has one too.", "Energies are from the Fermi level, and states are counted down to −17 eV. A shell may have gaps between its marks, so its centre is a mean and needn't be a level. Weight in a distant band can pull a mark far out, and the centre too.", "Densities of states are of both spins, and are converged to about 5%, except beside narrow peaks and in dips. Those at the Fermi level are averaged over about 0.1 eV, so beside a steep edge they take in its tail.", "The rest of the states lies in shells that aren't named, such as most elements' outer s, or in no orbital, as between the atoms. Most metals' empty p shells aren't projected on, so their neighbours' counts and shares take in part of that weight.", "The empty d shell of Sr is projected on for the shares, and not for the counts.", "The d shell of Sr is wide enough to take in part of the neighbours' states, so its weight at the Fermi level can be too high.", "These states are calculated without spin–orbit coupling, which would split Bi 6p and In 5p."], "values": {"filled_shells": {"In 5s": {"electrons_per_atom": 1.6, "centre_eV": -4.75, "lower_mark_eV": -6.4, "upper_mark_eV": -0.9}, "In 5p": {"electrons_per_atom": 1.9, "centre_eV": null, "lower_mark_eV": null, "upper_mark_eV": -0.6}, "Bi 6s": {"electrons_per_atom": 1.9, "centre_eV": -10.83, "lower_mark_eV": -12.2, "upper_mark_eV": -6.8}, "Bi 6p": {"electrons_per_atom": 3.5, "centre_eV": -2.48, "lower_mark_eV": -5.2, "upper_mark_eV": -0.5}}, "states_at_the_fermi_level_per_eV_per_atom": 0.57, "mean_states_per_eV_per_atom_in_ranges_from_the_fermi_level": {"−1.5 to 0 eV": 0.51, "−0.3 to 0 eV": 0.48, "0 to 0.3 eV": 0.5, "0 to 1.5 eV": 0.46}, "shares_at_the_fermi_level_percent": {"Bi 6p": 67, "Sr 4d": 14, "In 5p": 6, "In 5s": 5, "Bi 6s": 5, "the rest": 4}, "states_at_the_fermi_level_per_eV_per_atom_of_its_element": {"Sr 4d": 0.31, "In 5s": 0.23, "In 5p": 0.29, "Bi 6s": 0.045, "Bi 6p": 0.61}}, "structure": {"cell": {"a": 7.166, "c": 9.699}, "sites": [["Sr", "4c", 0, 0.5, 0], ["In", "2a", 0, 0, 0], ["Bi", "2b", 0, 0, 0.5], ["Bi", "8f", 0.25, 0.25, 0.25]], "relaxed_in": "r²SCAN+rVV10", "starting_structure": "a calculated one from the Alexandria database"}, "ground_state": {"method": "r²SCAN+rVV10", "program": "our DFT code", "energy_above_hull_meV_per_atom": 57, "magnetic_order": "none"}, "notes_on_the_results": {"notes": ["Part of In 5p lies far down, among the s bands, which pull its lower mark down to −10.4 eV, and can pull its centre too, which comes out at −2.93 eV, so neither is given as a value.", "Within 1.5 eV of the Fermi level the density of states, per eV and atom and averaged over about 0.1 eV, is highest (0.63) at −0.50 eV. Within 1.5 eV of the Fermi level it is lowest (0.29) at −1.40 eV.", "The remaining notes are on the crystal's structure and ground state.", "The crystal's relaxation began in space group Fmmm with 8 atoms in the primitive cell, and ended within 0.03 Å of the higher symmetry of space group I4/mmm."]}, "run_times": {"this_property": ["Our DFT code, r²SCAN+rVV10 single point with density of states, 2 runs (8 atoms, 7×7×7 k-mesh, 13×13×13 k-mesh for the density of states): 37 to 42 s each on 16 vCPUs (AMD EPYC).", "Of these, the runs added for the analysis of the shells (methods run: r²SCAN+rVV10) used 11 vCPU-minutes.", "Of these, the runs added for the analysis of the Fermi level (methods run: r²SCAN+rVV10) used 9.9 vCPU-minutes.", "A calculation may also rest on runs that weren't added for it."]}}